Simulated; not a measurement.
{"fragment": "BH3", "formula": "BH3", "face": "Ir(211)", "about": "Part of a network of reactions for the thermal atomic layer deposition of Ir on itself. The slab was cut from the crystal at rev-vdW-DF2's lattice (a = 3.859 Å), and is 8.5 Å thick, with its lowest 50% of atoms held. It has (111) terraces three atoms wide, between (100) steps. In rev-vdW-DF2's tests of this slab with Cl, CO and an adatom, a finer k-mesh than the energies' moved an energy of adsorption by up to 0.008 eV (0.4%), a wider cell (where the site was the same) by 0.009 eV (0.5%), and more held layers by 0.02 eV (1.2%), where the percentages are of those energies' mean size.", "method": "Plane-wave PAW DFT. rev-vdW-DF2 made the structures and vibrations, from starts that learned potentials proposed, and r²SCAN+rVV10, optB88-vdW and RPBE are single points on those structures. optB88-vdW is close kin to rev-vdW-DF2, so their agreement shows little, and RPBE has no dispersion, so it binds large fragments too weakly. A star marks what is adsorbed. Each fragment is alone in its cell on a clean face, where a film that grows is crowded and rough. Energies are electronic, with no zero-point energy unless they say so. The slab is Ir72, with its lowest 36 atoms held, in a cell of 1.09 nm² by 22.5 Å, with a dipole correction. Its k-mesh is 2×2 shifted for structures and 3×3 shifted for energies, which are extrapolated from a Gaussian smearing of 0.2 eV. Each energy had a search for lower electronic states. rev-vdW-DF2's also tested for a magnet, and the other methods have spin only where it found one. Free molecules and solids were relaxed in rev-vdW-DF2 too, in cells and meshes of their own, and each method has one cutoff for them and the slab. Atoms count as bonded within 1.22 times the sum of their covalent radii plus 0.1 Å, and hollows of different stacking aren't told apart. Wavenumbers are with the slab held still, so by the reduced mass the stretch of a bond to one of its atoms is too low, by up to about half where that atom is much the lighter.", "search": "The learned potential PET-MAD relaxed 32 starts, which were made by docking it at random sites. It then tried 16 changes to the lowest. Another learned potential relaxed 96 more starts. DFT relaxed 3 of the proposed structures.", "known_errors": ["Against 9 binding energies of H, O and small molecules on Ru, Rh and Ir, derived from measurements, the mean absolute error was 0.33 eV (29% of the mean size) in rev-vdW-DF2, 0.49 (43%) in r²SCAN+rVV10, 0.33 (29%) in optB88-vdW and 0.29 (25%) in RPBE. In rev-vdW-DF2, all of them were too strong. RPBE's error is mostly that of NH₃ and two alkanes, which it binds too weakly or not at all. In rev-vdW-DF2, 7 differences between them of over 0.2 eV (0.61 on average) were 25% off, and 100% had the right sign. So rev-vdW-DF2 missed our pass mark (0.2 eV and 25%, with differences under 50% off and 85% right in sign). Trends between faces are barely tested. No measured case had a halogen, a precursor or a large ligand, or was on Mo or a compound.", "A random 75 early fragments were searched again, about three times as hard and from another seed. In rev-vdW-DF2 that found a state over 0.1 eV lower (3% of a mean formation energy) in 6 of them, by at most 0.8 eV. The larger ones among them had had about 50 to 65 starts on PET-MAD, where later ones have 112."], "first_starts_that_became_something_else_on_PET-MAD": {"BH* + 2 H*": 28}, "adsorption_energy_eV": {"reaction": "BH3(g) → BH3*", "rev-vdW-DF2": -2.45, "r²SCAN+rVV10": -2.79, "optB88-vdW": -2.2, "RPBE": -1.85, "range": "0.94 eV, 40% of their mean size (0.59 eV without RPBE)", "signs": "agree"}, "desorption": {"about": "Whole, by detailed balance with an ideal gas, assuming that every collision sticks with no barrier, on 15 sites a nm². It may react sooner. The adsorbate's atoms vibrate harmonically on a rigid slab, with imaginary modes and those under 50 cm⁻¹ raised to that, which understates the entropy of what is loosely bound.", "°C": [200, 300, 400], "rev-vdW-DF2_zero_point_change_on_adsorbing_eV": -0.0, "free_energy_of_adsorption_at_10_Pa_eV": {"rev-vdW-DF2": [-1.33, -1.09, -0.85], "r²SCAN+rVV10": [-1.67, -1.43, -1.19], "optB88-vdW": [-1.08, -0.84, -0.6], "RPBE": [-0.73, -0.49, -0.25]}, "log10_rate_constant_per_s": {"rev-vdW-DF2": [-9.8, -5.3, -2.1], "r²SCAN+rVV10": [-13.4, -8.2, -4.6], "optB88-vdW": [-7.2, -3.1, -0.2], "RPBE": [-3.5, 0.0, 2.4], "range": [9.9, 8.2, 7.0], "range_without_RPBE": [6.2, 5.1, 4.4]}}, "in_rev-vdW-DF2": {"bonded": "B to 3 Ir; H to 1 Ir (×3)", "bonds_to_the_slab_Å": {"B1–Ir(s)": [2.16, 2.19, 2.19], "H2–Ir(s)": [1.9], "H3–Ir(s)": [1.91], "H4–Ir(s)": [1.88]}, "own_bonds_Å": {"B1–H2": 1.3, "B1–H3": 1.3, "B1–H4": 1.31}, "bader_charge_e": -0.06, "bader_charges_e": {"B1": 1.1, "H2": -0.38, "H3": -0.38, "H4": -0.39}, "work_function_eV": {"clean": 5.53, "with_it": 5.35}, "d_band_centre_of_the_bonded_atoms_when_clean_eV": -2.15, "largest_move_of_a_slab_atom_Å": 0.09, "wavenumbers_cm-1": "281 355 390 477 538 606 841 878 1088 1849 1932 1955", "structure_Å": "B1 0.00 0.00 1.01; H2 -1.28 0.12 1.19; H3 0.37 -1.23 1.20; H4 0.70 0.85 1.72; Ir(s) -1.27 0.65 -0.64; Ir(s) 0.89 -1.12 -0.64; Ir(s) 1.22 1.49 0.02"}, "doubts": ["Some of these results are doubtful; see the notes after them."], "notes_on_the_results": {"doubts": ["In DFT 2 of its 3 starts didn't stay whole, and the lowest of those became BH* + 2 H*, so this minimum may be a high and short-lived one, whose energy is no guide to how strongly the face binds it."]}, "run_times": ["a search for a fragment's poses with the learned potential PET-MAD (76 atoms): 160 s on 16 vCPUs (AMD EPYC).", "relaxations with a learned potential, and not DFT (76 atoms): 21 s on one shared H100.", "rev-vdW-DF2 relaxation of a slab, 4 runs (72 to 76 atoms): 37 to 307 s each on 16 vCPUs (AMD EPYC, Intel Xeon).", "rev-vdW-DF2 single point on a slab, with a search for lower electronic states, 3 runs (72 to 76 atoms): 26 to 397 s each on 16 vCPUs (AMD EPYC, Intel Xeon).", "r²SCAN+rVV10 single point on a slab, with a search for lower electronic states, 2 runs (72 to 76 atoms): 165 to 371 s each on 16 vCPUs (AMD EPYC, Intel Xeon).", "optB88-vdW single point on a slab, with a search for lower electronic states, 2 runs (72 to 76 atoms): 40 to 109 s each on 16 vCPUs (AMD EPYC).", "RPBE single point on a slab, with a search for lower electronic states, 2 runs (72 to 76 atoms): 47 to 153 s each on 16 vCPUs (AMD EPYC, Intel Xeon).", "rev-vdW-DF2 force constants of an adsorbate by finite differences in the DFT code (76 atoms): 481 s on 16 vCPUs (AMD EPYC)."]}